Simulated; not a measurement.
{"formula": "YSc2GaO", "space_group": "P4/mmm", "property": "relaxed structure and formation energy", "method": {"name": "r²SCAN", "program": "dft", "known_error": "On compounds other than oxides and halides in our tests, it missed measured formation enthalpies by 0.06 eV per atom and volumes by 1.6% on average. Its competing phases and elements may have used any of our builds. Put on one zero, their energies agreed within 0.13 meV per atom in nine of ten, but about one magnetic run in fifty ended in another state."}, "notes": ["A learned potential took the relaxation's first steps, and DFT finished it. No distortion of lower symmetry was looked for, except any that an order of spins or orbitals brings, so the crystal may be unstable against one.", "The hull is built from a list of measured and predicted phases of these elements, in the same method. Most of those were relaxed by a learned potential and then loosely by DFT, which in a few left the potential's cell as it was.", "In our tests the cohesive energies of 22 transition metals missed by 0.4 eV per atom on average, and a compound carries its elements' errors in proportion.", "The states at the Fermi level are averaged over about 0.1 eV.", "Our list of phases has no other structure of this formula, so none was compared."], "values": {"formation_energy_eV_per_atom": -1.578, "energy_above_hull_meV_per_atom": 88, "cohesive_energy_eV_per_atom": 5.15, "band_gap_eV": 0.0, "states_at_fermi_level_per_eV_per_atom": 0.67, "unenhanced_sommerfeld_coefficient_mJ_per_K2_per_mol_of_atoms": 1.58, "density_g_per_cm3": 4.93, "volume_Å3_per_atom": 17.82, "magnetic_order": "none", "dimensions_of_bonding": 3, "is_polar": false, "nearest_neighbours_Å": {"Sc–O": 2.19, "Y–O": 2.32, "Y–Ga": 3.1}, "neighbours": {"Y": "2 O at 2.32 Å (180° apart), 4 Ga at 3.10 Å and 8 Sc at 3.19 Å", "Sc": "2 O at 2.19 Å (180° apart), 4 Sc at 3.10 Å, 4 Y at 3.19 Å and 4 Ga at 3.19 Å", "Ga": "4 Y at 3.10 Å and 8 Sc at 3.19 Å [cuboctahedron]", "O": "4 Sc at 2.19 Å and 2 Y at 2.32 Å [OSc₄Y₂ octahedron]"}, "lowest_mixture_of_other_formulas": [{"formula": "Y2Sc2Ga2O", "space_group": "I4/mmm", "share_of_atoms": 0.7, "formation_energy_eV_per_atom": -1.461, "structure_is_from": "Alexandria"}, {"formula": "Sc2O3", "space_group": "Ia-3", "share_of_atoms": 0.167, "formation_energy_eV_per_atom": -3.857, "structure_is_from": "the Materials Project"}, {"formula": "Sc", "share_of_atoms": 0.133}], "energy_above_that_mixture_meV_per_atom": 88}, "structure": {"cell": {"a": 4.377, "c": 4.65}, "sites": [["Y", "1a", 0, 0, 0], ["Sc", "2e", 0, 0.5, 0.5], ["Ga", "1c", 0.5, 0.5, 0], ["O", "1b", 0, 0, 0.5]], "relaxed_in": "r²SCAN", "before_relaxation": {"source": "a calculated one from the Alexandria database", "space_group": "P4/mmm", "cell": {"a": 4.399, "c": 4.691}, "sites": [["Y", "1a", 0, 0, 0], ["Sc", "2e", 0, 0.5, 0.5], ["Ga", "1c", 0.5, 0.5, 0], ["O", "1b", 0, 0, 0.5]]}}, "notes_on_the_results": {"notes": ["The formation energy is relative to hcp Y (ferromagnetic in r²SCAN, unlike the real metal; the moments lower that metal by about 40 meV per Y atom), hcp Sc (ferromagnetic in r²SCAN, unlike the real metal; the moments lower that metal by about 40 meV per Sc atom), α-Ga and O₂ molecules.", "No lower state came from starting with parallel or opposed spins. The first, coarse run had moments, which died in the relaxation."]}, "run_times": {"relaxation_and_ground_state": ["The learned potential PET-MAD, first guess at the structure, which DFT may not use (5 atoms): 14 s on 4 vCPUs (Intel Xeon).", "r²SCAN single point, 13 runs: from 6 s (5 atoms, 360 k-points, light settings) to 24 s (10 atoms, 200 k-points, spin-polarised, light settings) on 4 vCPUs (AMD EPYC), summing to 2.5 min.", "r²SCAN relaxation, 3 runs (5 atoms): from 15 s (972 k-points, 4 steps) to 19 s (400 k-points, spin-polarised, 5 steps) on 4 vCPUs (AMD EPYC), summing to 53 s.", "r²SCAN single point with band energies (5 atoms, 490 k-points, bands at 234 k-points): 12 s on 4 vCPUs (AMD EPYC).", "Together these used 15 vCPU-minutes."]}}